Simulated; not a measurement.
{"molecule": "Nb(SH)", "what": "How (sulfanyl)niobium ionises, takes up an electron and breaks into ions, in the gas", "formula": "HNbS", "ligands": {"SH": "sulfanyl"}, "about": "Each species is calculated as one molecule in vacuum, in its lowest form found. Molecules are chosen to fill series, and some have never been made.", "series": ["The ions of M(SH), in the gas", "The ions of NbX, in the gas", "The ions of Nb(SH)ₙ, in the gas", "Ions by the loss of SH from M(SH), in the gas", "Ions by the loss of X from NbX, in the gas", "Ions by the loss of SH from Nb(SH)ₙ, in the gas"], "method": {"program": "PySCF 2.15.1, with density fitting. Our own code converges most of its orbitals, by direct minimisation, moves the atoms, and does some of its sums in a faster order.", "structures": "Relaxed in ωB97X-D3(BJ) and def2-TZVP (def2-SVP on C and H past 12 atoms), with core potentials beyond Kr, and with diffuse s and p functions for an anion. Differences of its forces gave the harmonic vibrations. Hirshfeld's charges and spins rest on spherical, spin-restricted Hartree–Fock atoms in their ground configurations, with fractional fillings.", "search": "A neutral's shapes, conformers and spins were searched with the learned potential OrbMol-v2, and then with DFT. Each ion was relaxed in its likely spins, first in def2-SVP, from the neutral's structure, from forms that the potential proposed and, with up to 8 atoms, from stretched and bent ones. It's the lowest form that any start reached, even if its bonds changed. Other isomers weren't searched for, and may lie lower.", "energies": "Differences of single points on those structures, with all electrons and scalar relativity (X2C), in x2c-TZVPPall with diffuse s, p and d functions (on H, x2c-TZVPall with a diffuse s). Each electronic state is the lowest found in ωB97X-D3(BJ), and the other methods start from it. Open shells are unrestricted, and so is a singlet where that was found to lower it. The main method is ωB97M-V, whose VV10 term is added after convergence, and B2GP-PLYP is a double hybrid. Each species has the spin that is lowest in ωB97M-V, unless all three other functionals put another lower. PBE0, and r²SCAN more so, tend to spread a hole or an extra electron too widely, which makes such ions too stable. An anion counts only if it holds its electron, in ωB97M-V and at its own structure, since the energy of one that doesn't depends on the basis.", "CCSD(T)": "On BHandHLYP's determinant of the same state, in x2c-QZVPPall with diffuse s to f functions (on H, x2c-TZVPPall with diffuse s and p). The empty orbitals are cut to the natural ones with fillings over about 10⁻⁴, and MP2 adds the rest. The valence is correlated, with the outer core of groups 1 to 12 and the filled d shell of groups 13 and 14. It isn't extrapolated to a complete basis.", "shared_terms": "Every method's value includes the same spin–orbit shift, from two-component X2C with Boettger's screening, in a split-valence basis, with 30% exact and 70% non-collinear Slater exchange, whose spin part is scaled where a transition metal's spin would otherwise change. In tests that scaling itself lowered a state by up to 0.14 eV (2% of an ionisation energy), and which states had it isn't recorded. The shift can also miss much of a degenerate level's lowering, which matters most in small radicals of heavy metals. Adiabatic values and thresholds are for 0 K, with the same unscaled zero-point energies. Vertical ones have none. An affinity is positive where the anion lies below the neutral.", "neutrals_whose_search_was_refined_in_PBE0-D3(BJ)_in_dft": ["SH"]}, "checks_against_measurements": ["On 24 measured vertical ionisation energies of transition metals' compounds (d⁰ and d¹⁰ halides and oxides, metallocenes and two carbonyls), ωB97M-V is off by a mean of 0.22 eV (2.3%), which passes the limit of 5% that was set beforehand, as do its trends. It had no case like this one, so this counts as unchecked.", "On 23 measured adiabatic ionisation energies of transition metals' compounds (small oxides, carbonyls, Cp compounds and three monofluorides), ωB97M-V is off by a mean of 0.22 eV (2.9%), which passes the limit of 5% that was set beforehand, as do its trends. It had no case like this one, so this counts as unchecked.", "On 36 measured adiabatic electron affinities of transition metals' compounds (mostly oxides and carbonyls, with only two halides), ωB97M-V is off by a mean of 0.20 eV (9.8%), which passes the limit of 12% that was set beforehand, as do its trends. It had no case like this one, so this counts as unchecked.", "On 14 measured vertical detachment energies (two thirds of them of metal halides' closed-shell anions), ωB97M-V is off by a mean of 0.13 eV (2.7%), but that is too few to judge. It gave no value for 1 more. Its mean signed error is -2.0%, and its largest is 0.22 eV. Its differences between related molecules are 17% off, and 5 of the 5 that are clearly not zero have the right sign. The other methods' mean errors are PBE0-D3(BJ) 11.1% on 14, r²SCAN-D4 15.0% on 14, B2GP-PLYP-D3(BJ) 5.4% on 14, CCSD(T) 1.2% on 14.", "On 16 measured thresholds of dissociative ionisation (of halomethanes, three hydrides and three carbonyls), ωB97M-V is off by a mean of 0.25 eV (2.1%), which passes the limit of 3% that was set beforehand, as do its trends. It had no case like this one, so this counts as unchecked.", "Vertical affinities and the other thresholds have no check of their own."], "check_of_the_search": "120 of these molecules, of up to 25 atoms, were drawn at random and calculated again from other starts, with twice the search. Of 63 main-group ones, 59 kept their ionisation energies and adiabatic affinity within 0.05 eV (about 0.5% of an ionisation energy), and in 1 a value changed by over 0.2 eV or only one search found the ion. Of 57 with a transition metal, 54 kept their ionisation energies and adiabatic affinity within 0.05 eV (about 0.5% of an ionisation energy), and in none a value changed by over 0.2 eV or only one search found the ion.", "check_in_a_second_code": "Psi4 1.11 repeated ωB97M-V's single points for 56 small molecules drawn at random, from its own first guess and with no search for the electronic state. Of 99 adiabatic ionisation energies and affinities, 88 agree within 0.02 eV (about 0.2% of an ionisation energy, or 1% of an affinity), and 9 differ by over 0.1 eV. In 8 of those Psi4's total energies are the higher, as they would be if it stopped in a higher state. The median difference is 0.3 meV. ", "doubts": ["One determinant may give only part of the spin–orbit lowering of the free Nb⁺, so thresholds that produce it may be too high.", "One determinant may give only part of the spin–orbit lowering of the free Nb⁻, so thresholds that produce it may be too high.", "Some of these results are doubtful; see the notes after them."], "ionisation": {"vertical_ionisation_energy": {"eV": {"ωB97M-V": 6.93, "PBE0-D3(BJ)": 7.08, "r²SCAN-D4": 7.15, "B2GP-PLYP-D3(BJ)": 6.95, "CCSD(T)": 7.05}, "agreement": "They agree on its sign, and span 0.22 eV (3% of ωB97M-V's).", "of_which_eV": {"spin–orbit": -0.01}}, "adiabatic_ionisation_energy": {"eV": {"ωB97M-V": 6.91, "PBE0-D3(BJ)": 7.06, "r²SCAN-D4": 7.13, "B2GP-PLYP-D3(BJ)": 6.94, "CCSD(T)": 7.03}, "agreement": "They agree on its sign, and span 0.22 eV (3% of ωB97M-V's).", "of_which_eV": {"zero-point": 0.0, "spin–orbit": -0.01}}, "the_ion's_relaxation_from_the_neutral's_structure_in_ωB97M-V_eV": -0.02, "the_orbital_that_is_emptied_in_ωB97M-V": {"percent_on": {"Nb 5s": 59, "Nb 4d": 36}, "rms_radius_Å": 1.8, "without_that_electron_it_is_a": "quartet"}}, "attachment": {"vertical_electron_affinity": {"eV": {"ωB97M-V": 0.89, "PBE0-D3(BJ)": 0.71, "r²SCAN-D4": 0.67, "B2GP-PLYP-D3(BJ)": 0.81, "CCSD(T)": 1.03}, "agreement": "They agree on its sign, and span 0.36 eV (40% of ωB97M-V's).", "of_which_eV": {"spin–orbit": 0.02}}, "adiabatic_electron_affinity": {"eV": {"ωB97M-V": 0.93, "PBE0-D3(BJ)": 0.73, "r²SCAN-D4": 0.69, "B2GP-PLYP-D3(BJ)": 0.84, "CCSD(T)": 1.05}, "agreement": "They agree on its sign, and span 0.36 eV (39% of ωB97M-V's).", "of_which_eV": {"zero-point": 0.01, "spin–orbit": 0.02}}, "anion's_vertical_detachment_energy": {"eV": {"ωB97M-V": 0.94, "PBE0-D3(BJ)": 0.76, "r²SCAN-D4": 0.71, "B2GP-PLYP-D3(BJ)": 0.86, "CCSD(T)": 1.07}, "agreement": "They agree on its sign, and span 0.36 eV (38% of ωB97M-V's).", "of_which_eV": {"spin–orbit": 0.02}}, "the_ion's_relaxation_from_the_neutral's_structure_in_ωB97M-V_eV": -0.02, "the_extra_electron's_orbital_in_the_relaxed_anion_in_ωB97M-V": {"percent_on": {"Nb 5s": 84, "beyond the free atoms' filled and partly filled shells": 10}, "rms_radius_Å": 2.7, "without_that_electron_it_is_a": "quintet"}}, "breaking": {"a_threshold_is": "The least energy that an electron has to bring, for two parts at rest in their lowest forms. An ion can appear later than that, since no barrier or rate of breaking is calculated, and attachment happens only at the molecule's resonances, which aren't calculated either. A negative threshold means that the step gives out energy. To break a bond into neutrals or an ion pair, an electron usually has to excite the molecule first, which can take several eV more than the energy given. Only the breaks that are listed were calculated, and another, such as one within a ligand or the loss of H2 or HX, may need less.", "breaks": [{"parts": [{"species": "Nb", "name": "niobium atom", "spins": {"Nb": "sextet", "Nb⁺": "quintet", "Nb⁻": "quintet"}, "in_ωB97M-V_eV": {"adiabatic ionisation energy": 6.59, "adiabatic electron affinity": 0.7}}, {"species": "SH", "name": "sulfanyl radical", "spins": {"SH": "doublet", "SH⁺": "triplet", "SH⁻": "singlet"}, "in_ωB97M-V_eV": {"adiabatic ionisation energy": 10.39, "adiabatic electron affinity": 2.27}}], "thresholds": [{"bond dissociation energy at 0 K": "Nb(SH) → Nb + SH", "eV": {"ωB97M-V": 3.51, "PBE0-D3(BJ)": 3.54, "r²SCAN-D4": 3.55, "B2GP-PLYP-D3(BJ)": 3.64, "CCSD(T)": 3.57}, "agreement": "They agree on its sign, and span 0.13 eV (4% of ωB97M-V's).", "of_which_eV": {"zero-point": -0.05, "spin–orbit": -0.03}}, {"dissociative ionisation": "e⁻ + Nb(SH) → Nb⁺ + SH + 2 e⁻", "eV": {"ωB97M-V": 10.1, "PBE0-D3(BJ)": 10.42, "r²SCAN-D4": 10.62, "B2GP-PLYP-D3(BJ)": 10.3, "CCSD(T)": 10.33}, "agreement": "They agree on its sign, and span 0.52 eV (5% of ωB97M-V's).", "of_which_eV": {"zero-point": -0.05, "spin–orbit": -0.04}, "dissociation_energy_of_Nb(SH)⁺_into_these_in_ωB97M-V_eV": 3.19}, {"dissociative ionisation": "e⁻ + Nb(SH) → Nb + SH⁺ + 2 e⁻", "eV": {"ωB97M-V": 13.9, "PBE0-D3(BJ)": 13.9, "r²SCAN-D4": 13.92, "B2GP-PLYP-D3(BJ)": 13.93, "CCSD(T)": 13.91}, "agreement": "They agree on its sign, and span 0.03 eV (0% of ωB97M-V's).", "of_which_eV": {"zero-point": -0.06, "spin–orbit": -0.01}, "dissociation_energy_of_Nb(SH)⁺_into_these_in_ωB97M-V_eV": 6.99}, {"dissociative attachment": "e⁻ + Nb(SH) → Nb⁻ + SH", "eV": {"ωB97M-V": 2.81, "PBE0-D3(BJ)": 3.05, "r²SCAN-D4": 3.08, "B2GP-PLYP-D3(BJ)": 2.96, "CCSD(T)": 2.72}, "agreement": "They agree on its sign, and span 0.36 eV (13% of ωB97M-V's).", "of_which_eV": {"zero-point": -0.05, "spin–orbit": -0.04}, "dissociation_energy_of_Nb(SH)⁻_into_these_in_ωB97M-V_eV": 3.74}, {"dissociative attachment": "e⁻ + Nb(SH) → Nb + SH⁻", "eV": {"ωB97M-V": 1.25, "PBE0-D3(BJ)": 1.35, "r²SCAN-D4": 1.34, "B2GP-PLYP-D3(BJ)": 1.46, "CCSD(T)": 1.32}, "agreement": "They agree on its sign, and span 0.21 eV (17% of ωB97M-V's).", "of_which_eV": {"zero-point": -0.06, "spin–orbit": -0.01}, "dissociation_energy_of_Nb(SH)⁻_into_these_in_ωB97M-V_eV": 2.18}, {"ion pair": "e⁻ + Nb(SH) → Nb⁺ + SH⁻ + e⁻", "eV": {"ωB97M-V": 7.84, "PBE0-D3(BJ)": 8.23, "r²SCAN-D4": 8.42, "B2GP-PLYP-D3(BJ)": 8.12, "CCSD(T)": 8.08}, "agreement": "They agree on its sign, and span 0.58 eV (7% of ωB97M-V's).", "of_which_eV": {"zero-point": -0.06, "spin–orbit": -0.02}}]}], "notes": ["In ωB97M-V the lowest dissociative ionisation here is e⁻ + Nb(SH) → Nb⁺ + SH + 2 e⁻, at 10.10 eV. It's the lowest in the other methods too.", "In ωB97M-V the lowest dissociative attachment here is e⁻ + Nb(SH) → Nb + SH⁻, at 1.25 eV. It's the lowest in the other methods too."]}, "structures": [{"species": "Nb(SH)", "spin": "quintet", "⟨S²⟩_in_ωB97M-V": 6.01, "spins_relaxed": ["singlet", "triplet", "quintet"], "electronic_energies_of_other_low_spins_over_this_one_eV": {"triplet": {"ωB97M-V": 0.52, "PBE0-D3(BJ)": 0.65, "r²SCAN-D4": 0.59, "B2GP-PLYP-D3(BJ)": 0.53, "note": "This is a mixture of spins (⟨S²⟩ is 2.65 in ωB97M-V), so the pure triplet's gap may differ much."}}, "starts_relaxed": {"by the learned potential": 24, "by DFT": 15}, "in_ωB97X-D3(BJ)": {"parts": [{"part": "Nb", "count": 1, "Hirshfeld_charge_e": 0.23, "Hirshfeld_spin": 3.9}, {"part": "SH", "count": 1, "distances_Å": {"Nb–S": 2.343}, "Hirshfeld_charge_e": -0.23, "Hirshfeld_spin": 0.09}], "zero_point_energy_eV": 0.224, "harmonic_wavenumbers_cm⁻¹": "385 538 2694", "atoms_Å": "Nb 0.000 0.000 0.000; S -1.269 1.292 -1.486; H -0.273 1.803 -2.234"}}, {"species": "Nb(SH)⁺", "spin": "quartet", "⟨S²⟩_in_ωB97M-V": 3.78, "spins_relaxed": ["doublet", "quartet", "sextet"], "starts_relaxed": {"by the learned potential": 22, "by DFT": 10}, "in_ωB97X-D3(BJ)": {"parts": [{"part": "Nb", "count": 1, "Hirshfeld_charge_e": 0.99, "Hirshfeld_spin": 2.96}, {"part": "SH", "count": 1, "distances_Å": {"Nb–S": 2.281}, "Hirshfeld_charge_e": 0.01, "Hirshfeld_spin": 0.04}], "zero_point_energy_eV": 0.224, "harmonic_wavenumbers_cm⁻¹": "441 497 2672", "atoms_Å": "Nb 0.000 0.000 0.000; S -1.236 1.271 -1.435; H -0.263 1.802 -2.204"}}, {"species": "Nb(SH)⁻", "spin": "quartet", "⟨S²⟩_in_ωB97M-V": 3.98, "spins_relaxed": ["doublet", "quartet", "sextet"], "electronic_energies_of_other_low_spins_over_this_one_eV": {"sextet": {"ωB97M-V": 0.12, "PBE0-D3(BJ)": -0.13, "r²SCAN-D4": -0.22, "B2GP-PLYP-D3(BJ)": 0.11}}, "starts_relaxed": {"by the learned potential": 42, "by DFT": 15}, "in_ωB97X-D3(BJ)": {"parts": [{"part": "Nb", "count": 1, "Hirshfeld_charge_e": -0.59, "Hirshfeld_spin": 2.91}, {"part": "SH", "count": 1, "distances_Å": {"Nb–S": 2.411}, "Hirshfeld_charge_e": -0.4, "Hirshfeld_spin": 0.09}], "zero_point_energy_eV": 0.216, "harmonic_wavenumbers_cm⁻¹": "322 498 2662", "atoms_Å": "Nb 0.000 0.000 0.000; S -1.300 1.346 -1.520; H -0.297 1.853 -2.264"}}], "notes_on_the_results": {"doubts": ["The methods disagree on the spin of Nb(SH)⁻: the sextet is lower in PBE0-D3(BJ) and r²SCAN-D4, by up to 0.22 eV. The relaxed Nb(SH)⁻ is taken as the quartet in every method.", "In the reference determinant of CCSD(T), Nb(SH)⁻ is a mixture of spins (⟨S²⟩ is 4.10, against 3.75 for a pure quartet), which makes CCSD(T) and B2GP-PLYP-D3(BJ) less sure.", "In the reference determinant of CCSD(T), Nb(SH)⁻ at the neutral's structure is a mixture of spins (⟨S²⟩ is 4.09, against 3.75 for a pure quartet), which makes CCSD(T) and B2GP-PLYP-D3(BJ) less sure."]}, "run_times": ["search over shapes, conformers and spins, with the learned potential OrbMol-v2 (3 atoms): 13 s on 4 vCPUs (AMD EPYC).", "ωB97X-D3(BJ) relaxations of a neutral species, with its vibrations, and its single points in four functionals and with spin–orbit coupling, and its ions at that structure, its Hartree–Fock orbitals and its dipole in small fields, in PySCF, 3 runs (1 to 3 atoms): 40 to 448 s each on 4 vCPUs (AMD EPYC).", "CCSD(T) in a quadruple-zeta basis, in PySCF, 9 runs (1 to 3 atoms): 8 to 295 s each on 4 vCPUs (AMD EPYC, Intel Xeon).", "search over the ions' shapes, conformers and spins, with the learned potential OrbMol-v2 (3 atoms): 17 s on 4 vCPUs (AMD EPYC).", "ωB97X-D3(BJ) relaxations of a cation, with its vibrations, and its single points in four functionals and with spin–orbit coupling, in PySCF, 3 runs (1 to 3 atoms): 25 to 254 s each on 4 vCPUs (AMD EPYC).", "ωB97X-D3(BJ) relaxations of an anion, with its vibrations, and its single points in four functionals and with spin–orbit coupling, in PySCF, 3 runs (1 to 3 atoms): 28 to 483 s each on 4 vCPUs (AMD EPYC)."]}